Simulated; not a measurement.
{"formula": "Te2O3F2", "space_group": "P-1", "property": "point defect", "of": {"defect": "Co on Te's site", "site": ["Te", "2i", 0.1189, 0.4026, 0.2151]}, "method": {"name": "r²SCAN+rVV10 supercell at one k-point, searched from several starting structures in PBEsol, corrected for its size, and set against HSE06's band edges", "program": "VASP 6.6.1, with our DFT code for the band edges and the permittivity, and pydefect 0.10.1 for the correction", "known_error": "Twenty-nine levels of Ti to Cu, nearly all in tetrahedral semiconductors, were 0.2 eV from measured ones on average, but both in gaps of over 3.5 eV were 0.8 too high; formation energies were 0.5 eV off for Schottky and Frenkel pairs, nearly all in halides, and a like calculation of neutral oxygen vacancies was 0.8 eV off."}, "notes": ["Charges from +3 to −3 were calculated, in a supercell of 70 atoms whose images lie 9.9 Å apart. There, at one mean-value k-point, away from Γ, VASP relaxed 35 defect structures with PBEsol, and then, with r²SCAN+rVV10, the best at each charge that the defect held. A relaxation stops, often at its first step in the second functional, once it is predicted to gain under 4 meV more in the first or 8 meV in the second, and that gain is counted. One that runs out of steps may have up to 50 meV left. The size correction (after Kumagai and Oba) uses a static permittivity of 8 to 21 by axis. Of two sites it is on the one that is lowest at a charge of −1, by 0.24 eV in PBEsol. Its other charges were started only there, and on another site its levels may differ.", "Only the nearest neighbours are listed, so longer bonds may be left out.", "The remaining notes are on the crystal's structure and ground state.", "The gap in r²SCAN+rVV10 is typically 20 to 30% too narrow, by our tests."], "caution": "Some of these results are doubtful; see the notes after them.", "values": {"stable_charges": null, "transition_levels": null, "formation_energy_with_fermi_level_at_valence_band_top_eV": null, "formation_energy_with_fermi_level_in_mid_gap_eV": null}, "structure": {"cell": {"a": 5.073, "b": 6.225, "c": 6.821, "alpha": 98.32, "beta": 110.6, "gamma": 92.58}, "sites": [["Te", "2i", 0.1189, 0.4026, 0.2151], ["Te", "2i", 0.364, 0.0279, 0.7552], ["O", "2i", 0.0104, 0.8726, 0.7044], ["O", "2i", 0.14, 0.6838, 0.0665], ["O", "2i", 0.3874, 0.1504, 0.0699], ["F", "2i", 0.1762, 0.4606, 0.708], ["F", "2i", 0.3897, 0.8019, 0.5224]], "relaxed_in": "r²SCAN+rVV10", "starting_structure": "a calculated one from the Materials Project"}, "ground_state": {"method": "r²SCAN+rVV10", "program": "our DFT code", "energy_above_hull_meV_per_atom": 0, "magnetic_order": "none"}, "notes_on_the_results": {"notes": ["The band edges are HSE06's, by our DFT code, 4.7 eV apart. Aligned by the mean electrostatic potential, HSE06's valence-band top lies 0.54 eV below r²SCAN+rVV10's, and its conduction-band bottom 0.32 eV above r²SCAN+rVV10's, whose gap is 3.80 eV with the supercell's settings. These values leave out spin–orbit coupling, which narrows the ground state's gap by 0.06 eV. Unless it is said below, a deep level stays put while those edges move, so its depth changes by that edge's shift.", "The defect's levels aren't settled, since at a charge of +3 the whole cell rearranged. Started from the same rearrangement, the perfect supercell gains nothing that matters in PBEsol, so the rearrangement is the defect's own, and reaches too far for this cell.", "The study goes on without counting those runs of the defect, so none of the numbers below is settled. That leaves no calculated state at a charge of +3, though one there may be stable. It may lie far lower, so any formation energy below may be far too high, and any charge beyond those that were calculated is a guess. As the Fermi level rises through the gap, the defect's charge goes from +1 to 0, then −1, then −2. (+1/0) lies 0.85 eV above the valence-band top and 3.81 eV below the conduction-band bottom. (0/−1) lies 1.47 eV above the valence-band top and 3.19 eV below the conduction-band bottom. (−1/−2) lies 2.43 eV above the valence-band top and 2.23 eV below the conduction-band bottom.", "At a charge of −1, with four unpaired electrons and 79% of the atoms' spin on one Co, it has 3 O at 1.82 to 2.05 Å and 1 F at 1.83 Å, where Te had 3 O at 1.89 to 2.16 Å and 1 F at 1.94 Å, and lies 0.4 Å off the site. At a charge of −2, with three unpaired electrons and 92% of the atoms' spin on one Co, it has 1 F at 1.93 Å and 3 O at 1.96 to 2.02 Å, where Te had 3 O at 1.89 to 2.16 Å and 1 F at 1.94 Å, and lies 0.4 Å off the site. At a charge of 0, with one unpaired electron and 76% of the atoms' spin on one Co, it has 4 O at 1.72 to 1.90 Å and 1 F at 1.76 Å, where Te had 3 O at 1.89 to 2.16 Å and 1 F at 1.94 Å, and lies 0.5 Å off the site. At a charge of +1, with two unpaired electrons and 85% of the atoms' spin on one Co and one O, it has 4 O at 1.65 to 1.89 Å and 1 F at 1.77 Å, where Te had 3 O at 1.89 to 2.16 Å and 1 F at 1.94 Å, and lies 0.6 Å off the site.", "Formation energy, not settled: 1.88 eV with the Fermi level in mid-gap (1.89 eV at the valence-band top and −2.68 eV at the conduction-band bottom), under the conditions of growth that favour the defect most, with chemical potentials, counted from the elements at 0 K, of −1.82 eV for Co and −1.30 eV for Te, in equilibrium with O₂ gas at 1000 K and 1 bar, solid TeOF₂ from the Materials Project and solid Co₃O₄ from the Materials Project. Where the energy is below zero, the defect would form until it had moved the Fermi level.", "At a charge of −2 the defect can capture a hole from the valence-band top, which frees 2.43 eV. Its luminescence isn't settled, since its levels aren't, so these numbers are only for information. The atoms then move, by 5.5 amu^½ Å in mass-weighted distance, and give 0.90 eV to phonons, so the emission peaks at 1.53 eV. Of that relaxation, 0.28 eV is the correction for the cell's size, mostly for the ions' polarisation beyond it. The motion and its forces are only those within the cell. By the forces that set off that motion, the phonons' mean energy is 54 meV, and so the Huang–Rhys factor is 17. That makes the band 0.52 eV wide at half its height in the cold, and 0.59 eV at 300 K. The two states' parabolas cross 0.65 eV up, which is the classical barrier to capture without light. Any error in HSE06's gap passes into these energies.", "At a charge of +3 at least one starting structure didn't settle, or rearranged the whole cell, and is left out. Where Co has a partly filled d or f shell, its levels are less sure, since r²SCAN misplaces such a shell. The spin isn't settled, since with four unpaired electrons the charge of +1 lies only about 0.10 eV higher than with two; and with three unpaired electrons the charge of 0 lies only about 0.04 eV higher than with one.", "These further numbers aren't settled. A state at a charge of +3 isn't counted, since the whole cell rearranged. If it is counted, then by r²SCAN+rVV10's own states, at +3, +2, +1, 0, −1, −2 and −3, (+3/0) lies 0.92 eV above the valence-band top."]}, "run_times": {"this_property": ["Our DFT code, r²SCAN single point (14 atoms, 48 k-points): 10 s on 4 vCPUs (AMD EPYC).", "Our DFT code, r²SCAN single point (14 atoms, 210 k-points): 9 s on 16 vCPUs (AMD EPYC).", "Our DFT code, r²SCAN single point with band energies, 2 runs (14 atoms): 8 s (112 k-points, bands at 4 k-points) and 11 s (48 k-points, bands at 179 k-points) on 16 vCPUs (AMD EPYC).", "Our DFT code, r²SCAN single point with band energies, 2 runs (14 atoms, 48 k-points): 11 s (bands at 15 k-points) and 12 s (bands at 38 k-points) on 4 vCPUs (AMD EPYC).", "Our DFT code, HSE06 single point with band energies (14 atoms, 36 k-points, bands at 6 k-points): 83 s on 16 vCPUs (AMD EPYC).", "Our DFT code, r²SCAN DFPT Γ-point phonons, permittivity and Born charges with their ground state (14 atoms, 48 k-points, further k-points of its own for the field's response): 34 s on 16 vCPUs (AMD EPYC).", "pydefect, finite-size charge corrections, 41 runs: 1 to 4 s each on 4 vCPUs, summing to 98 s.", "Its runs, timed or not, include those on the perfect crystal, and any on an element, but not those behind its hull of competing phases."]}}